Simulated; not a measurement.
{"formula": "SnTe", "space_group": "Fm-3m", "property": "the elastic constants, and the bulk, shear and Young's moduli, in HSE06+D3", "method": {"name": "small strains in HSE06, starting from the crystal as relaxed in HSE06+D3", "program": "dft", "run_in": "HSE06+D3", "as_run": ["The DFT code strained the relaxed crystal in HSE06+D3. Its stresses are corrected for a coarse k-mesh by runs of r²SCAN+rVV10. r²SCAN has next to no gap there, so that correction is rough."], "in_general": "The crystal is relaxed in HSE06, with D3 dispersion if its ground state is in HSE06+D3 or has layers, chains or molecules, and strained slightly along each independent direction, in its magnetic order. Each cell's atoms are relaxed on a coarse k-mesh, and r²SCAN's change of stress on a fine one corrects for that, except in magnetic, correlated or nearly gapless insulators. The moduli are Hill's means at 0 K. The DFT code relaxes the crystal and each strained cell's atoms, and gives the stresses. Our own scripts combine them and fit the constants."}, "caution": "Some of these results are doubtful; see the notes after them.", "structure": {"cell": {"a": 6.235}, "sites": [["Sn", "4a", 0, 0, 0], ["Te", "4b", 0.5, 0.5, 0.5]], "relaxed_in": "HSE06+D3", "starting_structure": "a measured one from the Crystallography Open Database"}, "values": {"bulk_modulus_in_HSE06+D3_in_GPa": 51, "shear_modulus_in_HSE06+D3_in_GPa": 37, "Young's_modulus_in_HSE06+D3_in_GPa": 90}, "notes_on_the_results": {"notes": ["The DFT code strained the relaxed crystal in HSE06+D3. Its stresses are corrected for a coarse k-mesh by runs of r²SCAN+rVV10. r²SCAN has next to no gap there, so that correction is rough.", "Elastic constants in GPa (atoms relaxed under strains of about 2%): C₁₁ = 160, C₁₂ = −3.2, C₄₄ = 20.5.", "A polycrystal, by Hill's mean: bulk modulus 51.2 GPa, shear modulus 37.1 GPa, Young's modulus 89.6 GPa, Poisson's ratio 0.21. The crystal is so anisotropic that the mean is only a rough guide, since Reuss's and Voigt's bounds put the shear modulus between 29.3 and 44.9 GPa.", "With 1,000 k-points on the coarse mesh in place of 729, the bulk and shear moduli are 51.2 and 37.2 GPa, and single strains' stiffnesses move by up to 1%.", "Held at the hybrid's lattice and not its own, and with its atoms relaxed, r²SCAN+rVV10 gives a bulk modulus of 56.9 GPa and a shear modulus of 35.3 GPa."], "on_the_method": {"caveats": ["With 1,000 k-points on the coarse mesh in place of 729, the bulk and shear moduli are 51.2 and 37.2 GPa, and single strains' stiffnesses move by up to 1%."]}}, "run_times": {"this_calculation": ["r²SCAN+rVV10 relaxation in a fixed cell for the elastic constants, 3 runs (2 atoms, 19×19×19 k-mesh, 1 step): 4 to 17 s each on 16 vCPUs (Intel Xeon), summing to 36 s.", "HSE06+D3 relaxation in a fixed cell for the elastic constants, 2 runs (2 atoms, 9×9×9 k-mesh, 1 step): 37 to 46 s each on 16 vCPUs (Intel Xeon).", "r²SCAN+rVV10 single point for the elastic constants, 5 runs (2 atoms): from 4 s (9×9×9 k-mesh) to 22 s (19×19×19 k-mesh) on 4 vCPUs (Intel Xeon), summing to 58 s.", "r²SCAN+rVV10 single point for the elastic constants (2 atoms, 19×19×19 k-mesh): 9 s on 16 vCPUs (Intel Xeon).", "HSE06+D3 single point for the elastic constants, 2 runs (2 atoms, 10×10×10 k-mesh): 45 to 87 s each on 16 vCPUs.", "Together these used 73 vCPU-minutes."]}}